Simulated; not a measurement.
{"formula": "K2C3O3N3H", "space_group": "Cmcm", "property": "dielectric response", "method": {"name": "r²SCAN perturbation theory, at 0 K", "program": "dft"}, "notes": ["Harmonic stretches of bonds to H lie several per cent above the real ones.", "Any group that turns in the real crystal, and would add to the static permittivity, is held here in one orientation.", "The indices and the reflectance, at normal incidence, hold well below the gap and above the vibrations, and the polarisability is by Clausius and Mossotti's relation. A single permittivity is a mean over directions, and the single index and the reflectance follow from the mean electronic permittivity. The principal indices are listed lowest first, and the birefringence is their spread.", "Tensors have x along a and y in the plane of a and b, and a Born tensor is that of the atom at its site's listed position, with a row for each direction of the field. An element's sites are numbered in the structure's order.", "The listed frequencies are harmonic, at Γ and transverse, with each degenerate set given once. Stability away from Γ wasn't calculated.", "The remaining notes are on the crystal's structure and ground state.", "The gap in r²SCAN is typically 20 to 30% too narrow, by our tests."], "structure": {"cell": {"a": 13.087, "b": 6.631, "c": 6.84}, "sites": [["K", "8e", 0.177, 0, 0], ["C", "4c", 0, 0.2455, 0.25], ["C", "8g", 0.0926, 0.5415, 0.25], ["O", "4c", 0, 0.0535, 0.25], ["O", "8g", 0.1726, 0.6467, 0.25], ["N", "4c", 0, 0.6402, 0.25], ["N", "8g", 0.0926, 0.3396, 0.25], ["H", "4c", 0, 0.794, 0.25]], "relaxed_in": "r²SCAN", "starting_structure": "a measured one from the Crystallography Open Database"}, "values": {"static_permittivity": 6.24, "electronic_permittivity": 2.63, "ionic_permittivity": 3.61, "refractive_index": 1.62, "principal_refractive_indices": [1.442, 1.671, 1.735], "birefringence": 0.292, "reflectance_below_the_gap": 0.056, "electronic_polarisability_Å3_per_formula_unit": 12.5, "static_permittivity_tensor": [[6.19, 0, 0], [0, 7.17, 0], [0, 0, 5.35]], "electronic_permittivity_tensor": [[2.79, 0, 0], [0, 3.01, 0], [0, 0, 2.08]], "born_charges_e": [{"site": "K", "mean": 1.26, "tensor": [[1.36, 0, 0], [0, 1.25, 0.02], [0, 0.04, 1.17]]}, {"site": "C1", "mean": 1.96, "tensor": [[2.09, 0, 0], [0, 3.45, 0], [0, 0, 0.34]]}, {"site": "C2", "mean": 1.82, "tensor": [[2.54, 0.67, 0], [0.5, 2.47, 0], [0, 0, 0.44]]}, {"site": "O1", "mean": -1.72, "tensor": [[-0.98, 0, 0], [0, -3.41, 0], [0, 0, -0.77]]}, {"site": "O2", "mean": -1.48, "tensor": [[-2.12, -0.76, 0], [-0.8, -1.51, 0], [0, 0, -0.81]]}, {"site": "N1", "mean": -1.2, "tensor": [[-1.87, 0, 0], [0, -1.36, 0], [0, 0, -0.37]]}, {"site": "N2", "mean": -1.43, "tensor": [[-1.47, -0.65, 0], [-0.6, -2.25, 0], [0, 0, -0.58]]}, {"site": "H", "mean": 0.63, "tensor": [[0.14, 0, 0], [0, 1.39, 0], [0, 0, 0.36]]}], "infrared_active_frequencies_cm-1": [72, 88, 116, 120, 122, 165, 176, 180, 231, 429, 442, 568, 595, 722, 723, 777, 795, 858, 974, 1084, 1138, 1261, 1374, 1436, 1454, 1492, 1620, 1641, 3354], "permittivity_that_each_adds": [0.2, 0.05, 1.09, 0.62, 0.57, 0.41, 0.12, 0.01, 0.06, 0.02, 0.01, 0.01, 0.04, 0.0, 0.0, 0.01, 0.03, 0.0, 0.01, 0.0, 0.0, 0.0, 0.06, 0.01, 0.12, 0.05, 0.06, 0.02, 0.02], "other_optical_frequencies_cm-1": [67, 83, 87, 87, 90, 94, 116, 116, 126, 129, 129, 139, 148, 164, 183, 221, 242, 253, 429, 442, 569, 596, 720, 723, 779, 794, 794, 822, 838, 975, 1082, 1137, 1261, 1358, 1431, 1478, 1496, 1629, 1640, 3355], "highest_polar_longitudinal_frequency_cm-1": 3386}, "ground_state": {"method": "r²SCAN", "program": "dft", "energy_above_hull_meV_per_atom": 0, "magnetic_order": "none"}, "notes_on_the_results": {"notes": ["Of the 3.61 that the ions add to the mean permittivity, 1.09 comes from the vibration at 116 cm⁻¹ (kinetic energy 62% K, 14% O, 13% N and 10% C), 0.62 from that at 120 cm⁻¹ (60% K, 21% N and 12% C) and 0.57 from that at 122 cm⁻¹ (49% O, 22% K, 16% N and 13% C). The lowest vibration that adds 0.1 or more is at 72 cm⁻¹ (88% K), and adds 0.20. The polar vibrations' mean frequency, weighted by what each adds and taken over inverse squares, is 126 cm⁻¹.", "The lowest optical vibration's kinetic energy is 37% O, 33% N and 28% C, and the highest one's 92% H.", "The structure's symmetry forbids piezoelectricity."], "on_the_method": {"known_error": "In our tests against measurements, in r²SCAN, electronic permittivities of main-group and closed-shell compounds were typically 4% too high (65 crystals), and static ones under 20 were 4% off (85, mostly measured at room temperature), but no tested crystal was molecular or hydrogen-bonded."}}, "run_times": {"this_property": ["r²SCAN DFPT Γ-point phonons, permittivity and Born charges with their ground state (24 atoms, 36 k-points, further k-points of its own for the field's response): 28 s on 16 vCPUs (AMD EPYC)."]}}